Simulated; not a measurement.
{"material": "amorphous As₁₁Se₆₁Te₂₈", "family": "selector and phase-change alloys", "design": {"base": "Se", "second": "Te", "second_percent": 28, "third": "As", "third_percent": 11, "fourth": null, "fourth_percent": 0}, "nominal_atomic_percent": {"As": 11.0, "Se": 61.0, "Te": 28.0}, "method": "One cell of this glass, which learned potentials quenched from the melt and DFT then relaxed. One cell's values scatter about the glass's. The melts were cooled under a load, which was chosen to bring six trial glasses near their measured densities. So fast a quench leaves more disorder than a real glass has, and the composition may really crystallise or unmix. VASP then calculated the cells in r²SCAN+rVV10 at one k-point, without spin. A cell counts as relaxed if no force is over 0.15 eV/Å. A learned potential proposes how the ions follow a strain or a field, and directions in which it slides are pinned. That can leave one cell's modulus a fifth too high. The moduli are Voigt's averages, an upper bound. Neighbours are counted within 0.4 Å of the sum of their covalent radii but not across four-membered rings, and their means are over the atoms. The mean bond length averages each kind of bond's median. The formation energy is from the elements' crystals and molecules, whose runs had their own cutoff and k-meshes, with no correction. The electrons' responses are plain r²SCAN's. The spectrum is of independent electrons on a finer mesh, with the empty bands raised by HSE06's shift. Tauc's line is fitted where α is 100,000 to 400,000 per cm. The index is at 1550 nm, from that spectrum alone. The index leaves out the defects' absorption, below the Tauc gap or under 0.25 eV in r²SCAN. A nearly gapless cell's index can be a fifth from the others'.", "check_against_measurements": {"summary": "Against measurements on chalcogenide films and glasses, this method's mean error, and its root-mean-square error in a change, were: density 3% low and 4% (32 cases, and 1 with no value); Young's modulus 14% low and 20% (32 cases); index 7% high and 11% (18 cases); dielectric constant κ 4% high and 24% (8 cases, and 2 with no value); Tauc gap 22% low and 29% (27 cases). Over amorphous materials of all sorts, they were 1% high and 2% for 50 bond lengths, and 1% high and 13% for 53 coordination numbers. Between like materials the Tauc gap did no better than predicting no change. There were too few cases to judge dielectric constant κ. No formation energy or thermal conductivity was compared.", "properties": {"density": {"bar": "met", "least_change_taken_as_resolved": "10%"}, "Young's modulus": {"bar": "missed, with an error in a change of 20%, against a bar of 13% and 44% for predicting no change", "least_change_taken_as_resolved": "22%"}, "refractive index": {"bar": "missed, with an error in a change of 11%, against a bar of 3.5% and 22% for predicting no change", "least_change_taken_as_resolved": "13%"}, "mean bond length": {"bar": "missed, with an error in a change of 2.7% among films, against a bar of 2% and 22% for predicting no change", "least_change_taken_as_resolved": "4%"}, "mean coordination number": {"bar": "missed, with an error in a change of 13% (15% among films), against a bar of 10% and 69% for predicting no change", "least_change_taken_as_resolved": "17%"}}, "failed": {"Tauc gap, between like materials": "an error in a change of 29%, against a bar of 9% and 24% for predicting no change"}}, "atoms_in_the_cell": {"As": 12, "Se": 62, "Te": 28}, "density_g_per_cm3": 4.885, "youngs_modulus_gpa": 19.048, "mean_coordination": 2.157, "mean_bond_length_angstrom": 2.526, "formation_energy_ev_per_atom": 0.055, "bulk_modulus_gpa": 14.135, "shear_modulus_gpa": 7.467, "failures": [], "structure_from_the_learned_potential": {"cubic_cell_side_angstrom": 14.732, "positions_angstrom": {"As": [[0.401, 3.61, 10.001], [14.016, 4.774, 13.372], [10.104, 2.887, 3.52], [11.411, 5.958, 7.759], [8.903, 1.715, 13.704], [4.872, 10.267, 6.431], [0.097, 9.678, 2.681], [11.077, 14.514, 5.641], [11.923, 10.174, 5.212], [11.919, 12.092, 8.189], [5.18, 7.068, 1.327], [5.824, 2.237, 9.508]], "Se": [[7.258, 6.765, 0.094], [6.281, 5.205, 4.594], [10.652, 1.302, 12.114], [6.045, 10.942, 8.445], [9.438, 12.03, 2.73], [6.94, 4.374, 9.06], [6.737, 7.401, 5.066], [3.85, 5.046, 0.854], [14.243, 2.747, 12.085], [4.908, 11.908, 11.961], [10.433, 8.344, 5.542], [13.057, 13.453, 6.476], [11.12, 7.684, 9.383], [3.053, 0.691, 12.054], [0.511, 1.11, 14.702], [12.003, 0.022, 3.424], [8.393, 8.884, 11.764], [4.673, 8.428, 14.12], [13.239, 10.169, 14.132], [8.558, 12.841, 12.155], [3.996, 10.154, 2.634], [1.902, 9.44, 12.2], [8.39, 2.065, 4.996], [8.51, 3.746, 12.55], [8.972, 12.338, 14.452], [7.561, 7.274, 7.457], [6.944, 13.966, 2.523], [8.01, 8.739, 1.316], [8.822, 3.577, 6.72], [9.686, 12.95, 8.021], [4.203, 1.464, 4.105], [4.275, 1.196, 0.707], [0.745, 11.865, 9.268], [7.794, 0.913, 10.07], [11.64, 4.809, 12.968], [10.124, 0.847, 2.242], [1.571, 12.241, 4.916], [9.518, 12.623, 5.59], [12.635, 3.908, 4.924], [12.18, 13.462, 10.129], [0.619, 1.68, 5.485], [10.687, 5.952, 1.973], [3.61, 7.411, 8.235], [13.664, 8.378, 0.939], [2.654, 3.989, 10.639], [13.608, 11.748, 2.473], [14.486, 6.4, 11.615], [13.753, 8.693, 4.644], [3.192, 7.352, 4.184], [11.27, 4.067, 9.345], [0.927, 0.221, 2.126], [6.415, 11.128, 4.818], [10.22, 10.28, 11.357], [8.813, 4.487, 2.271], [13.683, 6.609, 7.515], [5.96, 1.278, 7.341], [5.97, 5.737, 10.749], [1.782, 6.246, 0.718], [12.918, 1.32, 0.303], [0.428, 1.317, 9.064], [14.18, 12.512, 11.054], [10.763, 2.487, 7.716]], "Te": [[2.996, 12.412, 2.745], [3.239, 4.822, 8.013], [14.661, 4.376, 6.452], [1.711, 8.56, 6.95], [11.827, 14.299, 13.538], [2.678, 9.929, 0.015], [5.461, 13.577, 4.614], [6.035, 4.211, 13.162], [1.36, 2.501, 3.257], [6.987, 0.174, 12.362], [14.663, 9.352, 8.898], [3.712, 4.98, 5.015], [13.551, 3.935, 2.515], [10.781, 6.788, 14.291], [8.704, 9.483, 7.174], [3.358, 12.438, 6.75], [6.314, 2.716, 0.982], [0.994, 6.159, 3.167], [5.315, 13.507, 0.57], [2.848, 13.004, 12.997], [11.306, 10.44, 2.599], [12.401, 8.953, 12.006], [2.235, 6.89, 11.962], [7.016, 10.585, 14.536], [3.463, 1.579, 6.554], [4.265, 10.027, 10.27], [8.811, 6.759, 10.252], [2.678, 0.281, 9.581]]}}, "structure_relaxed_by_dft": {"cubic_cell_side_angstrom": 14.712, "positions_angstrom": {"As": [[0.218, 3.672, 10.038], [13.882, 4.693, 13.466], [10.158, 2.766, 3.601], [11.237, 6.07, 7.81], [8.959, 1.836, 13.703], [4.758, 10.232, 6.533], [0.152, 9.494, 2.7], [11.198, 14.396, 5.621], [11.911, 9.983, 5.195], [11.893, 12.03, 8.234], [5.087, 7.236, 1.304], [5.879, 2.195, 9.557]], "Se": [[7.227, 6.842, 0.209], [6.36, 4.88, 4.576], [10.681, 1.36, 12.088], [6.096, 11.007, 8.415], [9.554, 11.985, 2.692], [6.833, 4.374, 8.989], [6.556, 7.178, 4.716], [3.845, 5.181, 0.815], [14.127, 2.699, 12.094], [4.953, 11.874, 11.937], [10.211, 8.279, 5.226], [13.124, 13.254, 6.489], [10.862, 7.952, 9.268], [3.071, 0.714, 11.931], [0.64, 0.901, 14.663], [12.2, 14.677, 3.421], [8.128, 8.979, 11.743], [4.649, 8.643, 14.072], [13.247, 9.941, 14.131], [8.556, 12.912, 12.19], [4.197, 10.067, 3.219], [1.758, 9.436, 12.026], [8.403, 1.917, 5.04], [8.472, 3.778, 12.439], [9.095, 12.381, 14.456], [7.289, 7.359, 7.12], [7.161, 14.079, 2.454], [8.03, 8.834, 1.383], [8.799, 3.539, 6.661], [9.688, 12.968, 7.944], [4.402, 1.032, 4.104], [4.364, 1.211, 0.594], [0.947, 12.132, 9.262], [7.877, 0.956, 10.178], [11.48, 4.745, 13.119], [10.299, 0.761, 2.263], [1.547, 12.24, 4.997], [9.578, 12.558, 5.533], [12.606, 3.981, 4.98], [12.207, 13.48, 10.115], [0.906, 2.108, 5.355], [10.721, 5.969, 2.1], [3.554, 7.365, 8.271], [13.645, 8.181, 0.985], [2.49, 4.011, 10.698], [13.759, 11.619, 2.513], [14.259, 6.351, 11.727], [13.717, 8.471, 4.617], [3.278, 7.051, 4.266], [11.137, 4.163, 9.388], [1.094, 0.217, 2.143], [6.363, 10.461, 4.712], [10.03, 10.261, 11.352], [8.904, 4.442, 2.372], [13.495, 6.821, 7.603], [6.028, 0.998, 7.496], [5.896, 5.742, 10.716], [1.734, 6.265, 0.773], [13.002, 1.208, 0.339], [0.244, 1.376, 9.084], [14.222, 12.556, 11.038], [10.838, 2.615, 7.676]], "Te": [[2.89, 12.171, 2.804], [3.14, 4.855, 8.162], [14.616, 4.718, 6.427], [1.663, 8.579, 6.973], [11.825, 14.3, 13.508], [2.467, 9.957, 14.454], [5.711, 13.506, 4.547], [6.054, 4.226, 13.288], [1.234, 2.732, 2.961], [6.982, 0.236, 12.477], [0.055, 9.644, 8.899], [3.811, 4.645, 5.143], [13.287, 4.098, 2.486], [10.72, 6.809, 14.351], [8.532, 9.529, 6.793], [3.491, 12.562, 6.678], [6.369, 2.705, 1.007], [1.074, 6.048, 3.315], [5.462, 13.522, 0.57], [2.878, 13.013, 12.917], [11.413, 10.38, 2.591], [12.134, 8.853, 11.979], [2.043, 6.856, 11.796], [7.089, 10.668, 14.543], [3.697, 1.684, 6.456], [4.368, 10.053, 10.216], [8.521, 6.926, 10.105], [2.583, 0.499, 9.459]]}}, "run_times": ["melt and quench on a learned NEP in LAMMPS, and an anneal on PET-MAD-S 1.6, 6 runs (96 to 102 atoms): 799 to 2,026 s each on 4 vCPUs (AMD EPYC, Intel Xeon).", "r²SCAN+rVV10 relaxation in VASP, 6 runs (96 to 102 atoms): 605 to 3,860 s each on 16 vCPUs (AMD EPYC, Intel Xeon).", "r²SCAN response to a field in VASP, with no result, 3 runs: 87 to 191 s each on 16 vCPUs (AMD EPYC, Intel Xeon).", "r²SCAN+rVV10 elastic constants in VASP, with no result: 274 s on 16 vCPUs (Intel Xeon).", "HSE06 levels in VASP, 4 runs (96 to 102 atoms): 206 to 694 s each on 16 vCPUs (AMD EPYC, Intel Xeon).", "r²SCAN optical spectrum in VASP, 4 runs (96 to 102 atoms): 575 to 1,096 s each on 16 vCPUs (AMD EPYC).", "r²SCAN response to a field in VASP (101 atoms): 3,471 s on 16 vCPUs (AMD EPYC).", "r²SCAN+rVV10 force constants in VASP (101 atoms): 685 s on 16 vCPUs (AMD EPYC).", "r²SCAN+rVV10 elastic constants in VASP, 5 runs (98 to 102 atoms): 1,232 to 1,853 s each on 16 vCPUs (AMD EPYC, Intel Xeon)."]}